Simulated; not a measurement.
{"property": "core-level binding energies and their shifts (XPS)", "surface": "α-cristobalite SiO₂(101) with 4.9 single silanols per nm²", "species": "Hguan (N,N'-diisopropyl-N'',N''-dimethylguanidine), after a reaction on the surface. It has become C9H22N3 (with H from the slab, with no bond to the surface). Within the slab 1 O–H bond opened.", "structure_from": "r²SCAN+rVV10 in our DFT code relaxed it, after a search with a learned potential. That search was for the whole adsorbate and met this product on the way, so other products may lie lower, and the barrier to it wasn't calculated. In that functional it lies at -1.52 eV from the clean slab and the free adsorbate.", "series": ["Core levels of the products of the adsorption of Hguan on the metals, nitrides and oxides that meet in selective deposition, changing the surface"], "slab": "The slab was cut from the bulk crystal, with two sheets of tetrahedra. Its lowest layers are held at the bulk's places, and their cut bonds are capped with H. Its top was annealed with the learned potential PET-MAD-S 1.6, and r²SCAN+rVV10 then chose among several forms. Here its cell has 64 O, 32 Si, 37 H, 9 C and 3 N in all, on 1.63 nm², which makes 0.61 of the added species per nm².", "definition": "A binding energy is the energy that takes one electron out of that atom's core shell, with the other electrons relaxed and the nuclei held, as in the main line of an X-ray photoelectron spectrum (XPS). It counts from the clean face's vacuum level, with the substrate's own lines held where they are on the clean face, as spectra are aligned in practice. A measured spectrum counts from the sample's Fermi level, and so lies several eV lower, so it's the distances between the lines here, the substrate's included, that compare with one. A shift is this line less the other, so that a positive one is a higher binding energy. Its initial-state part is the change in the depth of the shell's Kohn–Sham level without a hole, and its final-state part is the rest, which is negative where the hole is better screened. Satellites, multiplets and vibrations are left out.", "method": "Plane-wave PAW DFT in VASP 6.6.1, in r²SCAN, HSE06 and PBEsol, all on that one structure, with a cutoff of 450 eV, real-space projectors, Gaussian smearing of 0.05 eV, the Γ point, and the Coulomb kernel cut off across the vacuum. The PAW files are O, Si_GW, H, C and N_GW. Each energy is the difference of two self-consistent total energies, with and without the hole (ΔSCF). The hole is spherical and has no spin, and the rest of the core is frozen. The runs have no spin. The electron leaves the slab. Our own classical correction turns the thin slab, with a hole in every cell, into a thick solid with one hole. It treats the hole as a charge in a layered dielectric (after Komsa and Pasquarello, Phys. Rev. Lett. 110, 095505, 2013), whose permittivity is the slab's own answer to a field in r²SCAN. With a hole the bands' fillings are held, with few or no empty bands, so VASP's warnings of too few bands and of their order are expected. The energy is minimised until a step gains under 3 meV, or for at most 16 steps (twice, if those still gain over 30), in PBEsol from the ground state's orbitals, and then in each other functional from the last one's. That aims at the state which grows out of the ground state, though where the hole pulls an empty level down, electrons can drift into it. Charges are Bader's, from critic2, and count the hole's own. They're only a rough guide to a shift, since a hole makes its atom's basin swell, and the border between two atoms of one element moves easily. So a species' gain of Bader electrons overstates what the hole draws from the slab, most of all where its atom is bonded to the surface. A bond here is a distance within about 0.4 Å of the sum of two covalent radii.", "scale": "The calculation gives only differences, so each functional is made to match one measured line of each element, which no shift depends on: N 1s at 405.52 eV in NH3 gas (as given by Jana and Herbert, 2023); C 1s at 290.84 eV in CH4 gas (as given by Wang and Chong, 2025); O 1s at 539.9 eV in H2O gas (as given by Ozaki et al., 2016); Si 2p3/2 at 107.1 eV in SiH4 gas (our estimate from the 107.3 eV that Ozaki et al., 2016 give for Si 2p, which we take for the doublet's centre).", "known_errors": "Our lab check was on OH, water and small molecules on oxides, half of them on TiO₂. r²SCAN missed 14 measured shifts between two lines of one element in one sample by 0.30 eV on average, or 11% of their mean size (HSE06 by 0.31 eV and PBEsol by 0.29 eV), and by 1.1 at most, and had the right sign in 14 of the 14 of 0.2 eV or more. It missed 4 distances between lines of unlike elements by 0.34 eV on average, or 0.16% (HSE06 by 0.26 eV and PBEsol by 0.53 eV), and by 0.5 at most. That met our own marks. It had no case like this one, with such a species on this sort of substrate, so these values' errors may be larger. On the molecules by which we chose the PAW files, r²SCAN's shifts differed on average from those of all-electron PySCF, whose whole core relaxes, by 0.04 eV for N (1%; 8 molecules; 0.02 eV in the final-state part alone), 0.05 eV for C (1%; 10 molecules; 0.03 eV in the final-state part alone), 0.03 eV for O (2%; 8 molecules; 0.05 eV in the final-state part alone) and 0.18 eV for Si (7%; 6 molecules; 0.11 eV in the final-state part alone). In tests on a few insulators and semiconductors, a line moved by 0.03 eV on average and 0.16 at most with the holes twice as far apart, at the same coverage (21 holes, in PBEsol); by 0.03 eV on average and 0.10 at most with a thicker slab (9 holes, in PBEsol); by 0.01 eV on average and 0.08 at most with a finer k-mesh (15 holes, in PBEsol); by 0.03 eV on average and 0.13 at most with a cutoff of 600 eV and exact projectors (9 holes, in r²SCAN). Between our thin slabs of one compound, the distance of the substrate's own lines from each other varies by up to about 0.4 eV (0.7 in SrTiO₃). No shift of a surface species from a free molecule was checked against measurements, and such a one also has the error of the face's vacuum level. The lines are for this coverage, and include the field of the species in the other cells. In three PBEsol tests outside metals, a quarter of the coverage moved a line by 0.14 to 0.37 eV, or 14 to 27% of the species' change to the vacuum level. A line also depends on its structure: bonds 0.02 Å shorter moved one molecule's Hf 4f by 0.22 eV.", "substrate": {"about": "Its own lines are of a hole on one atom near the clean slab's middle, which is only 4 Å under its outermost atoms, moved by their initial-state shifts to the mean of that element's atoms there.", "binding_energy_eV": {"Si 2p3/2": {"r²SCAN": 108.64, "HSE06": 108.69, "PBEsol": 108.4}, "O 1s": {"r²SCAN": 537.97, "HSE06": 537.95, "PBEsol": 537.94}}, "electronic_permittivity_in_the_slab's_middle_in_r²SCAN": 2.2, "change_of_the_vacuum_level_from_the_clean_face's_in_r²SCAN_eV": -1.15}, "lines": [{"line": "N 1s", "atom": "N1", "which_is": "N in C9H22N3 (which has no bond to the surface), bonded to H and 2 C", "atoms_like_it_with_itself": 1, "bond_lengths_ang": {"H": [1.06], "C": [1.33, 1.47]}, "hydrogen_bonds": ["donated to O, 1.63 Å from the H"], "height_over_the_clean_face's_outermost_heavy_atom_ang": 1.9, "binding_energy_eV": {"r²SCAN": 405.2, "HSE06": 405.27, "PBEsol": 405.22}, "shifts": [{"from": "free Hguan's N bonded to H and 2 C", "eV": {"r²SCAN": 0.59, "HSE06": 0.6, "PBEsol": 0.53}, "initial-state_part_in_r²SCAN_eV": 1.46, "final-state_part_in_r²SCAN_eV": -0.87}], "in_r²SCAN": {"bader_charge_without_and_with_the_hole_e": [-1.36, -1.25], "species'_gain_of_bader_electrons_with_the_hole": 0.1, "correction_for_the_hole's_images_already_included_eV": 2.25}}, {"line": "N 1s", "atom": "N2", "which_is": "N in C9H22N3 (which has no bond to the surface), bonded to H and 2 C", "atoms_like_it_with_itself": 1, "bond_lengths_ang": {"H": [1.01], "C": [1.35, 1.47]}, "height_over_the_clean_face's_outermost_heavy_atom_ang": 2.1, "binding_energy_eV": {"r²SCAN": 405.91, "HSE06": 405.99, "PBEsol": 405.9}, "shifts": [{"from": "free Hguan's N bonded to H and 2 C", "eV": {"r²SCAN": 1.3, "HSE06": 1.33, "PBEsol": 1.22}, "initial-state_part_in_r²SCAN_eV": 1.92, "final-state_part_in_r²SCAN_eV": -0.62}], "in_r²SCAN": {"bader_charge_without_and_with_the_hole_e": [-1.29, -1.22], "species'_gain_of_bader_electrons_with_the_hole": 0.07, "correction_for_the_hole's_images_already_included_eV": 2.28}}, {"line": "C 1s", "atom": "C3", "which_is": "C in C9H22N3 (which has no bond to the surface), bonded to 3 H and N", "atoms_like_it_with_itself": 2, "bond_lengths_ang": {"H": [1.08, 1.09, 1.09], "N": [1.46]}, "height_over_the_clean_face's_outermost_heavy_atom_ang": 1.3, "binding_energy_eV": {"r²SCAN": 291.71, "HSE06": 291.76, "PBEsol": 291.62}, "shifts": [{"from": "free Hguan's C bonded to 3 H and N (the mean of 2 such atoms, at 291.16 eV in r²SCAN, which lie from 291.00 to 291.33)", "eV": {"r²SCAN": 0.55, "HSE06": 0.58, "PBEsol": 0.47}, "initial-state_part_in_r²SCAN_eV": 1.29, "final-state_part_in_r²SCAN_eV": -0.74}], "in_r²SCAN": {"bader_charge_without_and_with_the_hole_e": [0.37, -0.77], "species'_gain_of_bader_electrons_with_the_hole": 0.06, "range_of_the_like_atoms'_initial-state_shifts_from_this_one_eV": [0.0, 0.06], "correction_for_the_hole's_images_already_included_eV": 2.22}}, {"line": "N 1s", "atom": "N4", "which_is": "N in C9H22N3 (which has no bond to the surface), bonded to 3 C", "atoms_like_it_with_itself": 1, "bond_lengths_ang": {"C": [1.35, 1.45, 1.46]}, "height_over_the_clean_face's_outermost_heavy_atom_ang": 1.9, "binding_energy_eV": {"r²SCAN": 406.06, "HSE06": 406.1, "PBEsol": 406.1}, "shifts": [{"from": "free Hguan's N bonded to 3 C", "eV": {"r²SCAN": 1.35, "HSE06": 1.37, "PBEsol": 1.27}, "initial-state_part_in_r²SCAN_eV": 2.07, "final-state_part_in_r²SCAN_eV": -0.72}], "in_r²SCAN": {"bader_charge_without_and_with_the_hole_e": [-1.29, -1.19], "species'_gain_of_bader_electrons_with_the_hole": 0.07, "correction_for_the_hole's_images_already_included_eV": 2.25}}, {"line": "C 1s", "atom": "C5", "which_is": "C in C9H22N3 (which has no bond to the surface), bonded to 3 N", "atoms_like_it_with_itself": 1, "bond_lengths_ang": {"N": [1.33, 1.35, 1.35]}, "height_over_the_clean_face's_outermost_heavy_atom_ang": 2.0, "binding_energy_eV": {"r²SCAN": 294.12, "HSE06": 294.41, "PBEsol": 293.94}, "shifts": [{"from": "free Hguan's C bonded to 3 N", "eV": {"r²SCAN": 1.86, "HSE06": 1.96, "PBEsol": 1.72}, "initial-state_part_in_r²SCAN_eV": 2.47, "final-state_part_in_r²SCAN_eV": -0.61}], "in_r²SCAN": {"bader_charge_without_and_with_the_hole_e": [1.76, 0.2], "species'_gain_of_bader_electrons_with_the_hole": 0.1, "correction_for_the_hole's_images_already_included_eV": 2.26}}, {"line": "C 1s", "atom": "C6", "which_is": "C in C9H22N3 (which has no bond to the surface), bonded to H, N and 2 C", "atoms_like_it_with_itself": 2, "bond_lengths_ang": {"H": [1.1], "N": [1.47], "C": [1.52, 1.53]}, "height_over_the_clean_face's_outermost_heavy_atom_ang": 2.2, "binding_energy_eV": {"r²SCAN": 292.16, "HSE06": 292.23, "PBEsol": 292.16}, "shifts": [{"from": "free Hguan's C bonded to H, N and 2 C (the mean of 2 such atoms, at 291.15 eV in r²SCAN, which lie from 290.84 to 291.47)", "eV": {"r²SCAN": 1.0, "HSE06": 1.01, "PBEsol": 0.94}, "initial-state_part_in_r²SCAN_eV": 1.51, "final-state_part_in_r²SCAN_eV": -0.51}], "in_r²SCAN": {"bader_charge_without_and_with_the_hole_e": [0.4, -0.72], "species'_gain_of_bader_electrons_with_the_hole": 0.07, "range_of_the_like_atoms'_initial-state_shifts_from_this_one_eV": [0.0, 0.24], "correction_for_the_hole's_images_already_included_eV": 2.28}}, {"line": "C 1s", "atom": "C7", "which_is": "C in C9H22N3 (which has no bond to the surface), bonded to 3 H and C", "atoms_like_it_with_itself": 4, "bond_lengths_ang": {"H": [1.09, 1.09, 1.09], "C": [1.52]}, "height_over_the_clean_face's_outermost_heavy_atom_ang": 2.6, "binding_energy_eV": {"r²SCAN": 290.85, "HSE06": 290.88, "PBEsol": 290.82}, "shifts": [{"from": "free Hguan's C bonded to 3 H and C (the mean of 4 such atoms, at 290.21 eV in r²SCAN, which lie from 289.89 to 290.52)", "eV": {"r²SCAN": 0.64, "HSE06": 0.65, "PBEsol": 0.58}, "initial-state_part_in_r²SCAN_eV": 1.17, "final-state_part_in_r²SCAN_eV": -0.53}], "in_r²SCAN": {"bader_charge_without_and_with_the_hole_e": [0.12, -1.09], "species'_gain_of_bader_electrons_with_the_hole": 0.05, "range_of_the_like_atoms'_initial-state_shifts_from_this_one_eV": [-0.19, 0.39], "correction_for_the_hole's_images_already_included_eV": 2.3}}, {"line": "O 1s", "atom": "O8", "which_is": "surface O bonded to Si", "atoms_like_it_with_itself": 1, "bond_lengths_ang": {"Si": [1.58]}, "hydrogen_bonds": ["accepted from O, 2.26 Å from the H", "accepted from O, 1.95 Å from the H", "accepted from N, 1.63 Å from the H"], "height_over_the_clean_face's_outermost_heavy_atom_ang": 0.0, "binding_energy_eV": {"r²SCAN": 535.41, "HSE06": 535.35, "PBEsol": 535.56}, "shifts": [{"from": "the substrate's own line", "eV": {"r²SCAN": -2.56, "HSE06": -2.61, "PBEsol": -2.38}, "initial-state_part_in_r²SCAN_eV": -1.86, "final-state_part_in_r²SCAN_eV": -0.7}], "in_r²SCAN": {"bader_charge_without_and_with_the_hole_e": [-1.54, -0.86], "correction_for_the_hole's_images_already_included_eV": 2.08}}], "agreement_of_the_functionals": {"shifts_whose_sign_they_agree_on": 8, "shifts_whose_sign_they_disagree_on": 0, "their_mean_span": "0.12 eV, or 10% of the shifts' mean size"}, "clean_face's_top_atoms'_binding_energies_in_r²SCAN_eV": ["O bonded to H and Si, 0.3 Å deep: 538.52", "O bonded to 2 Si, 1.3 Å deep: 538.13", "O bonded to 2 Si, 1.9 Å deep: 538.04", "O bonded to 2 Si, 2.9 Å deep: 537.98"], "structure": {"about": "In Å, with z along the outward normal. The atoms with lines are numbered, and the rest of the species and the slab's nearest atoms follow.", "cell_ang": [[12.857, 0.0, 0.0], [-2.052, 12.692, 0.0], [0.0, 0.0, 24.0]], "atoms": ["N1 0.00 0.00 0.00", "N2 1.87 1.38 0.24", "C3 3.42 -0.86 -0.63", "N4 2.11 -0.92 0.01", "C5 1.31 0.16 0.08", "C6 -0.97 1.05 0.34", "C7 -2.27 0.36 0.73", "O8 -0.77 -1.68 -1.92", "H -0.35 -0.76 -0.65", "C -1.18 2.02 -0.81", "C 2.97 1.70 1.15", "C 2.43 2.00 2.55", "C 3.75 2.87 0.57", "C 1.56 -2.26 0.14", "H -1.52 1.49 -1.70", "H -1.95 2.76 -0.55", "H -0.28 2.57 -1.09", "H -0.57 1.58 1.21", "H -3.04 1.10 0.96", "H -2.13 -0.29 1.59", "H -2.63 -0.25 -0.10", "H 1.26 2.16 0.02", "H 3.62 0.83 1.21", "H 3.24 2.21 3.24", "H 1.77 2.88 2.52", "H 1.86 1.16 2.93", "H 4.16 2.61 -0.40", "H 3.09 3.74 0.46", "H 4.57 3.16 1.23", "H 4.19 -1.27 0.03", "H 3.40 -1.46 -1.55", "H 3.67 0.16 -0.90", "H 0.74 -2.26 0.86", "H 2.36 -2.92 0.50", "H 1.18 -2.63 -0.82", "Si -0.40 -0.90 -3.25", "H -2.72 -1.77 -2.01", "H 4.13 4.48 -1.62", "H -0.49 -3.92 -2.10", "O 5.18 1.38 -2.19", "O -1.64 0.08 -3.69", "H 8.76 0.68 -1.84", "H 2.20 -4.75 -1.67", "O 4.69 -2.98 -3.21", "O -0.12 -1.92 -4.50", "H 6.09 1.61 -1.95", "O 0.91 0.11 -3.16", "O 10.01 3.41 -3.20", "O -3.69 -1.74 -2.22", "O 14.35 4.46 -2.10", "O 4.96 4.94 -1.78", "O 8.47 1.60 -1.90", "O -0.19 -4.84 -2.21", "O 3.42 0.36 -3.88", "O 12.54 3.55 -3.90", "O 2.09 -3.09 -3.67", "O 3.14 -4.68 -1.87", "Si 3.41 -3.95 -3.31", "Si 4.96 0.76 -3.68"]}, "run_times": ["the ground state of a slab in VASP, in PBEsol and then r²SCAN and then HSE06, with its answer to a field (145 atoms): 1,514 s on 16 vCPUs (Intel Xeon).", "a core hole of a slab in VASP, in PBEsol and then r²SCAN and then HSE06, 8 runs (145 atoms): 848 to 1,215 s each on 16 vCPUs (AMD EPYC, Intel Xeon)."]}